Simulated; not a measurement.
{"material": "amorphous BNbO₄ on Ge", "family": "amorphous insulators on silicon, germanium and other cubic channels", "design": {"channel": "Ge", "host": "B", "guest": "Nb", "share": 0.5, "nitrogen": 0}, "what": "one cell of amorphous BNbO₄", "formula": "Nb18B18O72", "method": "Quenched from the melt with the learned potential PET-MAD, which also gave the vibrations, and relaxed with its cell in r²SCAN (our DFT code). The gap with vibrations is from one snapshot, so its difference from the gap at rest is noisy. A gap is at Γ. It passes over one filled level for every 20 anions, and up to as many empty ones that are spread over fewer than ten atoms. The number of empty levels that are passed over is 1 in r²SCAN, 3 in HSE06, and in dielectric-dependent PBE0 3 at rest and 3 in the snapshot. So those four gaps may not all end on the same level. With 1 empty level passed over in each, and the same filled ones, the gaps would be 3.67, 4.76, 5.99 and 5.72 eV. Our DFT code is version 0.2.0, and VASP is version 6.6.1, in our patched build r10. PET-MAD gives forces in two ways, as the gradient of its energy and by a quicker direct prediction, which needn't agree with it. This cell was quenched with the gradient, and the glasses in the method's own check against measurements with the direct forces. The optical permittivity is from r²SCAN in VASP.", "check_against_measurements": {"summary": "This method failed its check, against internal photoemission from one group on 12 channels and photoemission from seven groups on silicon. Between channels, a change in the insulator's conduction edge over the channel's valence edge was 0.68 eV off (root mean square), where 0.5 was allowed and predicting no change gives 0.70. A change of insulator was 0.69 eV off for electrons, against 0.64, and 0.87 for holes, against 0.92. Without silica, both were about twice as far off as predicting no change. Against internal photoemission, the conduction edges of insulators other than silica lay 0.5 eV too low on silicon, on average, and 0.5 eV too high on germanium. Barriers for holes were 0.7 eV too high on average, and Al₂O₃'s and HfO₂'s on silicon 0.9 to 2.3 eV too high. Nine of the alloy channels weren't compared, SiGe among them. The channel's gap, which the barrier for electrons subtracts, is unchecked, as are the density, the permittivity and the bonds.", "properties": {}}, "caveats": ["By our own rule, a cell is partly crystallised if its cations' strongest Bragg peak is over half a perfect crystal's. Glassy ones have 0.15 to 0.4 of it, and some lie between.", "The hybrid's gaps of these glasses can miss those of real films by about 2 eV either way. Silica's is 9.9 eV against a measured 8.9 (Afanas'ev and Stesmans, 2000)."], "quench_ps": 14.1, "partly_crystallised": false, "density_g_cm3": 3.032, "optical_permittivity_zz": 3.328, "gap_ev": {"r2scan": 3.673, "hse06": 4.922, "dielectric_dependent_pbe0": 6.163, "dielectric_dependent_pbe0_with_vibrations": 5.858}, "cations": {"B": {"anions_around": 3.056, "median_bond_angstrom": 1.37}, "Nb": {"anions_around": 5.333, "median_bond_angstrom": 1.935}}, "largest_force_left_ev_angstrom": 0.083, "structure_from_learned_potential": {"lattice_angstrom": [[12.087, 0.0, 0.0], [0.0, 12.087, 0.0], [0.0, 0.0, 12.087]], "sites_fractional": [["O", 0.2939, 0.0242, 0.2485], ["O", 0.7277, 0.5997, 0.1725], ["O", 0.6863, 0.4429, 0.5227], ["O", 0.9468, 0.625, 0.6578], ["O", 0.6622, 0.6036, 0.9033], ["O", 0.315, 0.8253, 0.9171], ["Nb", 0.6123, 0.5872, 0.7613], ["Nb", 0.9257, 0.4327, 0.3827], ["Nb", 0.4647, 0.6925, 0.2974], ["O", 0.4737, 0.6824, 0.7911], ["Nb", 0.4897, 0.3813, 0.0992], ["O", 0.6012, 0.2662, 0.8643], ["O", 0.2394, 0.1309, 0.0042], ["Nb", 0.9018, 0.8158, 0.0368], ["Nb", 0.8737, 0.2224, 1.0], ["O", 0.5665, 0.2494, 0.057], ["B", 0.2779, 0.3656, 0.1769], ["O", 0.5671, 0.4949, 0.0473], ["O", 0.1917, 0.8584, 0.2409], ["O", 0.6813, 0.7191, 0.7052], ["B", 0.7196, 0.4102, 0.6243], ["B", 0.896, 0.8213, 0.4375], ["B", 0.7533, 0.9968, 0.6374], ["O", 0.9391, 0.7024, 0.925], ["O", 0.3106, 0.6611, 0.2613], ["O", 0.8475, 0.3547, 0.042], ["B", 0.2721, 0.8284, 0.0223], ["O", 0.4891, 0.0588, 0.6171], ["O", 0.8751, 0.9419, 0.1272], ["O", 0.1025, 0.0227, 0.8307], ["B", 0.8941, 0.0381, 0.1846], ["O", 0.4233, 0.1536, 0.4163], ["O", 0.3068, 0.9121, 0.0901], ["O", 0.9755, 0.2283, 0.6291], ["Nb", 0.0592, 0.2446, 0.4905], ["O", 0.9051, 0.557, 0.4777], ["B", 0.6992, 0.5525, 0.2705], ["O", 0.3643, 0.3142, 0.6594], ["O", 0.6059, 0.0016, 0.4022], ["B", 0.6322, 0.2238, 0.9686], ["O", 0.4845, 0.9445, 0.7758], ["O", 0.8882, 0.7867, 0.3282], ["O", 0.4427, 0.6635, 0.4552], ["Nb", 0.0171, 0.6873, 0.789], ["Nb", 0.4552, 0.2944, 0.8152], ["B", 0.2557, 0.2719, 0.6761], ["B", 0.9742, 0.7425, 0.2727], ["O", 0.3419, 0.4441, 0.1303], ["O", 0.0696, 0.3955, 0.4459], ["O", 0.7111, 0.0936, 0.5899], ["Nb", 0.1541, 0.1584, 0.8944], ["O", 0.4973, 0.4458, 0.7509], ["B", 0.9126, 0.6429, 0.5524], ["Nb", 0.1742, 0.6982, 0.2035], ["O", 0.4396, 0.1358, 0.7909], ["O", 0.5564, 0.7935, 0.9715], ["O", 0.1299, 0.5548, 0.1545], ["O", 0.7477, 0.3037, 0.6431], ["O", 0.8846, 0.7494, 0.5236], ["O", 0.5176, 0.6779, 0.1432], ["O", 0.6301, 0.2475, 0.4213], ["O", 0.8428, 0.0217, 0.7016], ["Nb", 0.6084, 0.3946, 0.3905], ["B", 0.0961, 0.4567, 0.1958], ["O", 0.6046, 0.58, 0.3279], ["O", 0.9049, 0.0323, 0.2962], ["O", 0.3373, 0.27, 0.2068], ["O", 0.8972, 0.2925, 0.4272], ["O", 0.7185, 0.4856, 0.7093], ["O", 0.2897, 0.528, 0.5948], ["O", 0.7231, 0.1625, 0.9815], ["B", 0.2626, 0.9292, 0.1937], ["Nb", 0.4148, 0.4648, 0.5989], ["O", 0.1346, 0.6132, 0.8137], ["O", 0.0576, 0.8405, 0.7747], ["O", 0.5474, 0.3755, 0.2443], ["O", 0.4795, 0.8319, 0.3031], ["O", 0.0332, 0.2287, 0.9561], ["O", 0.7571, 0.4623, 0.3156], ["O", 0.4022, 0.3361, 0.9451], ["Nb", 0.8415, 0.1846, 0.687], ["O", 0.7056, 0.8971, 0.6249], ["O", 0.1829, 0.1989, 0.3842], ["B", 0.4708, 0.0478, 0.7269], ["O", 0.9024, 0.1358, 0.1312], ["Nb", 0.4594, 0.8151, 0.8621], ["O", 0.2012, 0.7477, 0.0539], ["O", 0.1676, 0.368, 0.1993], ["O", 0.0049, 0.1001, 0.4503], ["O", 0.8595, 0.2184, 0.8286], ["O", 0.5292, 0.5906, 0.6074], ["Nb", 0.31, 0.1597, 0.3167], ["B", 0.9425, 0.021, 0.4002], ["Nb", 0.6385, 0.658, 0.0538], ["B", 0.517, 0.6788, 0.5358], ["O", 0.9157, 0.9289, 0.4633], ["B", 0.0438, 0.9271, 0.846], ["O", 0.7564, 0.7689, 0.0397], ["O", 0.5782, 0.7733, 0.547], ["O", 0.4665, 0.4168, 0.4563], ["O", 0.9836, 0.746, 0.1574], ["O", 0.2381, 0.2484, 0.7854], ["O", 0.0643, 0.6959, 0.3223], ["B", 0.6571, 0.7966, 0.6257], ["O", 0.9759, 0.9183, 0.9369], ["Nb", 0.5709, 0.107, 0.4866], ["O", 0.1852, 0.2559, 0.5925], ["O", 0.9926, 0.4462, 0.242]]}, "structure_after_r2scan": {"lattice_angstrom": [[11.449, -0.231, -0.393], [-0.231, 11.733, 0.206], [-0.393, 0.206, 12.329]], "sites_fractional": [["O", 0.2098, 0.9917, 0.2883], ["O", 0.7282, 0.5978, 0.1716], ["O", 0.62, 0.4711, 0.5365], ["O", 0.9528, 0.5986, 0.6641], ["O", 0.6441, 0.6138, 0.923], ["O", 0.2876, 0.827, 0.9579], ["Nb", 0.59, 0.6181, 0.7782], ["Nb", 0.9295, 0.4295, 0.3757], ["Nb", 0.4553, 0.7149, 0.2872], ["O", 0.4376, 0.6917, 0.817], ["Nb", 0.4732, 0.4129, 0.0871], ["O", 0.6266, 0.309, 0.8623], ["O", 0.3016, 0.0908, 0.9613], ["Nb", 0.9449, 0.7928, 0.0307], ["Nb", 0.9287, 0.2359, 0.9934], ["O", 0.617, 0.3524, 0.0475], ["B", 0.244, 0.3111, 0.1526], ["O", 0.5034, 0.5639, 0.0728], ["O", 0.1565, 0.7972, 0.2711], ["O", 0.6529, 0.7663, 0.7373], ["B", 0.6955, 0.4576, 0.6258], ["B", 0.902, 0.7951, 0.4299], ["B", 0.7626, 0.0354, 0.6669], ["O", 0.9418, 0.676, 0.9226], ["O", 0.3136, 0.6377, 0.2292], ["O", 0.9725, 0.3726, 0.0484], ["B", 0.227, 0.8258, 0.0494], ["O", 0.4987, 0.0378, 0.6159], ["O", 0.9599, 0.9203, 0.1267], ["O", 0.1332, 0.9975, 0.7985], ["B", 0.9456, 0.0237, 0.1703], ["O", 0.4171, 0.1252, 0.4098], ["O", 0.2494, 0.9032, 0.1274], ["O", 0.9822, 0.2488, 0.6323], ["Nb", 0.0562, 0.2403, 0.4906], ["O", 0.8969, 0.5351, 0.4879], ["B", 0.6935, 0.5518, 0.2679], ["O", 0.3851, 0.323, 0.637], ["O", 0.634, 0.0115, 0.4161], ["B", 0.6697, 0.2974, 0.9703], ["O", 0.4419, 0.9533, 0.7817], ["O", 0.8825, 0.7455, 0.3294], ["O", 0.4653, 0.6792, 0.4437], ["Nb", 0.0281, 0.6482, 0.7986], ["Nb", 0.468, 0.3119, 0.8059], ["B", 0.2801, 0.2668, 0.6609], ["B", 0.9543, 0.6841, 0.2748], ["O", 0.3085, 0.3979, 0.1077], ["O", 0.0815, 0.3947, 0.4436], ["O", 0.7172, 0.1296, 0.6076], ["Nb", 0.1953, 0.1318, 0.8662], ["O", 0.4885, 0.4697, 0.7463], ["B", 0.919, 0.6213, 0.5571], ["Nb", 0.1481, 0.6446, 0.2008], ["O", 0.4846, 0.1524, 0.7708], ["O", 0.5486, 0.8191, 0.9758], ["O", 0.1073, 0.5082, 0.1398], ["O", 0.7576, 0.3617, 0.6447], ["O", 0.9052, 0.7346, 0.5264], ["O", 0.5654, 0.7542, 0.1767], ["O", 0.6175, 0.2638, 0.4327], ["O", 0.8426, 0.0714, 0.746], ["Nb", 0.5753, 0.4069, 0.3813], ["B", 0.0457, 0.3982, 0.1495], ["O", 0.5933, 0.5789, 0.3145], ["O", 0.9395, 0.0374, 0.2787], ["O", 0.3076, 0.2159, 0.1903], ["O", 0.8938, 0.2844, 0.4278], ["O", 0.7024, 0.5387, 0.7054], ["O", 0.2763, 0.5308, 0.5754], ["O", 0.7614, 0.2317, 0.9984], ["B", 0.2068, 0.8931, 0.231], ["Nb", 0.4157, 0.4882, 0.5766], ["O", 0.1391, 0.5597, 0.8368], ["O", 0.093, 0.7998, 0.7776], ["O", 0.5157, 0.3734, 0.2376], ["O", 0.414, 0.852, 0.3006], ["O", 0.0788, 0.1929, 0.94], ["O", 0.7466, 0.4602, 0.3234], ["O", 0.4189, 0.3439, 0.9371], ["Nb", 0.8459, 0.2362, 0.6991], ["O", 0.7325, 0.9263, 0.6447], ["O", 0.1762, 0.2078, 0.3822], ["B", 0.4761, 0.0501, 0.721], ["O", 0.9378, 0.119, 0.1026], ["Nb", 0.4251, 0.828, 0.8801], ["O", 0.1404, 0.7401, 0.0617], ["O", 0.1293, 0.3094, 0.1686], ["O", 0.0013, 0.089, 0.457], ["O", 0.8909, 0.2793, 0.8368], ["O", 0.496, 0.6404, 0.6246], ["Nb", 0.2833, 0.1319, 0.319], ["B", 0.9523, 0.0097, 0.3867], ["Nb", 0.6425, 0.6927, 0.0652], ["B", 0.5234, 0.7097, 0.5375], ["O", 0.9178, 0.9093, 0.4359], ["B", 0.0798, 0.8967, 0.8329], ["O", 0.7808, 0.7834, 0.0346], ["O", 0.6046, 0.7978, 0.5474], ["O", 0.4261, 0.4291, 0.432], ["O", 0.9621, 0.6912, 0.1635], ["O", 0.2785, 0.2481, 0.7733], ["O", 0.0355, 0.6087, 0.3202], ["B", 0.6627, 0.8308, 0.6431], ["O", 0.017, 0.8956, 0.9241], ["Nb", 0.573, 0.1098, 0.4896], ["O", 0.1969, 0.2292, 0.5909], ["O", 0.967, 0.4008, 0.2361]]}, "run_times": ["r²SCAN and HSE06 on the channel's crystal in our DFT code (8 atoms): 44 s on 16 vCPUs (Intel Xeon).", "melt and quench of the insulator on the channel with PET-MAD, 10 runs (242 atoms): 735 to 2,216 s each on 16 vCPUs (AMD EPYC, Intel Xeon).", "r²SCAN relaxation of the stack in our DFT code, 10 runs (242 atoms): 326 to 765 s each on 16 vCPUs (Intel Xeon).", "melt, quench and vibrations of the glass with PET-MAD, on its energy's gradient, 6 runs (108 atoms): 3,241 to 3,745 s each on 4 vCPUs (AMD EPYC).", "r²SCAN relaxation of the glass in our DFT code, 6 runs (108 atoms): 176 to 920 s each on 16 vCPUs (AMD EPYC, Intel Xeon).", "levels of the glass in our DFT code, once with HSE06 and twice with dielectric-dependent PBE0, 6 runs (108 atoms): 249 to 489 s each on 16 vCPUs (AMD EPYC, Intel Xeon)."]}